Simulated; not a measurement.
{"formula": "Li3Fe2RhO6", "space_group": "C2/m", "property": "relaxed structure and formation energy", "method": {"name": "r²SCAN+U (U = 2.5 eV on Fe)", "program": "dft", "known_error": "On oxides and halides with a U in our tests, it missed measured formation enthalpies by 0.03 eV per atom and volumes by 1% on average. Its competing phases and elements may have used any of our builds. Put on one zero, their energies agreed within 0.13 meV per atom in nine of ten, but about one magnetic run in fifty ended in another state."}, "notes": ["A learned potential took the relaxation's first steps, and DFT finished it. No distortion of lower symmetry was looked for, except any that an order of spins or orbitals brings, so the crystal may be unstable against one.", "The hull is built from a list of measured and predicted phases of these elements, in the same method. Most of those were relaxed by a learned potential and then loosely by DFT, which in a few left the potential's cell as it was.", "The energies of the metals with a U, and of O₂, F₂ and Cl₂, each have a shift that is fitted to measured formation enthalpies.", "A label such as Li1 counts that element's sites, in the structure's order.", "The formation energy is relative to bcc Li, Fe's fitted energy, fcc Rh and O₂'s fitted energy.", "Our list of phases has no other structure of this formula, so none was compared.", "Its gap is called direct or indirect in the zone of the magnetic cell, which is twice as large as the crystal's primitive cell and folds its bands.", "In our tests on oxides, the gap in r²SCAN with a U missed measured ones by 0.5 eV on average, and was about as often too wide as too narrow.", "r²SCAN+U can choose the wrong magnetic order, or give one to a crystal that really has none."], "structure": {"cell": {"a": 5.117, "b": 8.865, "c": 5.135, "beta": 109.34}, "sites": [["Li", "2a", 0, 0, 0], ["Li", "4g", 0, 0.3376, 0], ["Fe", "4h", 0, 0.167, 0.5], ["Rh", "2d", 0, 0.5, 0.5], ["O", "4i", 0.2409, 0, 0.7337], ["O", "8j", 0.2461, 0.3316, 0.7332]], "relaxed_in": "r²SCAN+U (U = 2.5 eV on Fe)", "before_relaxation": {"source": "a guess, made by putting other elements into another crystal's structure, and relaxing or resizing it with learned potentials", "space_group": "C2/m", "cell": {"a": 5.092, "b": 8.822, "c": 5.122, "beta": 109.33}, "sites": [["Li", "2a", 0, 0, 0], ["Li", "4g", 0, 0.337, 0], ["Fe", "4h", 0, 0.1671, 0.5], ["Rh", "2d", 0, 0.5, 0.5], ["O", "4i", 0.2408, 0, 0.7352], ["O", "8j", 0.2467, 0.3314, 0.7352]]}}, "values": {"formation_energy_eV_per_atom": -1.796, "energy_above_hull_meV_per_atom": 3, "band_gap_eV": 1.79, "gap_is_direct": false, "least_direct_gap_eV": 1.87, "density_g_per_cm3": 5.01, "volume_Å3_per_atom": 9.16, "magnetic_order": "antiferromagnetic", "kind_of_order_is_decided_in_this_method": true, "net_moment_μB_per_formula_unit": 0.0, "dimensions_of_bonding": 3, "is_polar": false, "nearest_neighbours_Å": {"Fe–O": 2.04, "Rh–O": 2.06, "Li–O": 2.12}, "neighbours": {"Li1": "6 O (2 at 2.12 and 4 at 2.15 Å) [LiO₆ octahedron, angles 87 to 93°]", "Li2": "6 O (2 at 2.12 and 4 at 2.15 Å) [LiO₆ octahedron, angles 86 to 95°]", "Fe": "6 O at 2.04 Å [FeO₆ octahedron]", "Rh": "6 O at 2.06 Å [RhO₆ octahedron]", "O1": "2 Fe at 2.04 Å, 1 Rh at 2.06 Å and 3 Li at 2.12 Å", "O2": "2 Fe at 2.04 Å, 1 Rh at 2.06 Å and 3 Li at 2.15 Å"}, "shortest_distances_of_other_pairs_Å": {"Li–Li": 2.88, "Li–Rh": 2.94, "Fe–Fe": 2.95, "Fe–Rh": 2.95, "Li–Fe": 2.96}, "lowest_mixture_of_other_formulas": [{"formula": "LiFeO2", "space_group": "I4_1/amd", "share_of_atoms": 0.667, "formation_energy_eV_per_atom": -1.949, "structure_is_from": "the Materials Project"}, {"formula": "LiRhO2", "space_group": "R-3m", "share_of_atoms": 0.333, "formation_energy_eV_per_atom": -1.499, "structure_is_from": "the Materials Project"}], "energy_above_that_mixture_meV_per_atom": 3}, "notes_on_the_results": {"notes": ["Through its 6 O, each Li shares edges with 6 Li, 4 Fe and 2 Rh, and corners with 4 Fe and 2 Rh. Through its 6 O, Fe shares edges with 6 Li, 3 Fe and 3 Rh, and corners with 6 Li. Through its 6 O, Rh shares edges with 6 Li and 6 Fe, and corners with 6 Li.", "The relaxed crystal is itself among the listed phases, one built by analogy with a form of Li₃Ni₂RhO₆.", "Occupations of the d shells' natural orbitals, out of 1 for each spin, with U = 2.5 eV on Fe: Fe, majority 1.00 × 3, 0.99 × 2 and minority 0.27 × 2, 0.10, 0.09 × 2."]}, "run_times": {"relaxation_and_ground_state": ["The learned potential PET-OMat, first guess at the structure, which DFT may not use (12 atoms): 10 s on 4 vCPUs (AMD EPYC).", "r²SCAN+U single point, 11 runs: from 7 s (12 atoms, 4×4×4 k-mesh, light settings) to 25 s (24 atoms, 32 k-points, spin-polarised, light settings) on 4 vCPUs (Intel Xeon), summing to 3.4 min.", "r²SCAN+U single point, 7 runs (spin-polarised): from 7 s (24 atoms, 32 k-points, light settings) to 19 s (12 atoms, 450 k-points) on 16 vCPUs, summing to 82 s.", "r²SCAN+U relaxation (12 atoms, 100 k-points, spin-polarised, 7 steps): 9 s on 16 vCPUs (Intel Xeon).", "r²SCAN+U single point with band energies, 2 runs (24 atoms, 225 k-points, spin-polarised): 15 s (bands at 61 k-points) and 29 s (bands at 80 k-points) on 16 vCPUs.", "Together these used 50 vCPU-minutes."]}}